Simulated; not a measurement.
{"formula": "LiSrNpO5", "space_group": "C2/c", "property": "band gap", "method": {"name": "HSE06, without phonons or spin–orbit coupling, but for the values that name the coupling", "program": "dft", "known_error": "In our three tests on gaps that end in an empty f level, HSE06 without spin–orbit coupling lay 0 to 1.1 eV above the measured optical gap."}, "notes": ["The change that spin–orbit coupling makes to the gap is from HSE06 made self-consistent with it.", "Coordinates of k are in the reciprocal axes of the conventional cell."], "structure": {"cell": {"a": 7.002, "b": 9.461, "c": 8.068, "beta": 116.14}, "sites": [["Li", "4e", 0, 0.0579, 0.25], ["Sr", "4e", 0, 0.4204, 0.25], ["Np", "4c", 0.25, 0.25, 0], ["O", "4e", 0, 0.677, 0.25], ["O", "8f", 0.0483, 0.2001, 0.0918], ["O", "8f", 0.2479, 0.4444, 0.0898]], "relaxed_in": "r²SCAN", "starting_structure": "a calculated one from the Alexandria database"}, "values": {"band_gap_eV": 3.06, "gap_type": "direct", "valence_top_at": "zone-boundary point k = (0, 1, 0)", "conduction_bottom_at": "zone-boundary point k = (0, 1, 0)", "least_direct_gap_eV": 3.06, "band_gap_with_spin_orbit_eV": 2.69, "least_direct_gap_with_spin_orbit_eV": 2.69}, "ground_state": {"method": "r²SCAN", "program": "dft", "energy_above_hull_meV_per_atom": 44, "band_gap_eV": 1.26, "band_gap_with_spin_orbit_eV": 0.99, "magnetic_order": "none"}, "notes_on_the_results": {"notes": ["The conduction bands are as low at the zone-boundary point k = (0.5, 0.5, −0.5), to within 0.01 eV."]}, "run_times": {"this_property": ["HSE06 single point with band energies, 2 runs (16 atoms): 45 s (18 k-points, bands at 2 k-points) and 3.7 min (63 k-points, bands at 5 k-points) on 16 vCPUs (Intel Xeon).", "HSE06+SOC single point with band energies (16 atoms, 18 k-points, bands at 2 k-points): 4.7 min on 16 vCPUs (Intel Xeon).", "Together these used 2.5 vCPU-hours."]}}